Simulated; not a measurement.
{"what": "Modifying a surface, as before an etch: added Br, on bare ZrN(100)", "coverage": "2 Br atoms in the cell, which is 2.4 per nm², or 1/4 for each (1×1) cell of the unreconstructed face", "series": "The coverage changes, through 1, 2, 4, 6, 8 and 12 in the cell.", "method": "Plane-wave PAW DFT in our DFT code, with a smooth cutoff centred on 570 eV, a shifted 4×4 mesh, a dipole correction, and Gaussian smearing of 0.2 eV, extrapolated to zero. Slabs and gases were relaxed in r²SCAN+rVV10. RPBE and rev-vdW-DF2 are single points on the r²SCAN+rVV10 structures and lattice, and of those only rev-vdW-DF2 has dispersion. The cell keeps the untreated lattice, so a modified layer can be strained. Energies have no zero-point, thermal or spin–orbit terms, and none is a barrier. Each slab's energy had a search for lower electronic states, spin-polarised ones included. Each gas is the lowest of a few shapes, in each functional's own lowest spin, which needn't be the measured ground state.", "starting_surface": "Zr₃₂N₃₂, over 83.8 Å². The slab was cut from the bulk crystal, with 4 atomic layers. The lowest 2 are held at the bulk's places.", "search": "Basin hopping with short anneals, on the learned potentials PET-MAD-XS and PET-MAD-S (1.6), which have no spin, tried 7,371 structures, with the added atoms on the surface, in its bonds and beneath it. The lowest structures with other added elements were also tried here, first on a learned potential. The surface's own atoms could move, but none was added or lost. A structure didn't count if a molecule had come off, if two like added atoms had bonded, if one lay among the held atoms, or if it stood over 6 Å above the starting top. DFT calculated 8 of them and relaxed 5, with PET-MAD-S choosing the optimiser's steps. DFT ranked them without spin, apart from the few that had a search for lower states. The lowest in this cell needn't be the real surface's form, nor one that it can reach.", "known_errors": "This surface's values haven't been checked against measurements. On elemental metals, r²SCAN+rVV10 overbound 14 measured adatoms by a mean 12% of their bonds (0.41 eV), and RPBE erred by 5%. Against nine measured enthalpies of reactions among main-group gases, the bare electronic energies were off by a mean 2% (0.16 eV) in r²SCAN+rVV10, 8% in RPBE, 5% in rev-vdW-DF2 and 2% in HSE06. Against four of tungsten's fluorides, which also lack spin–orbit coupling, r²SCAN+rVV10 overbound by a mean 7% (0.9 eV). Removal energies haven't been checked against measurements, and aren't etch rates. They can jump by several eV between coverages, with how well the hole heals. Of about 1,600 whose remaining atoms another calculation also reached, a fifth were over 10% lower with the rest in its lowest known form. RPBE's removal energies can be far below the others'. In one test each on Si, TiN and HfO₂, relaxing the slabs in RPBE at its own volume raised them by 1, 5 and 19% (up to 0.65 eV), which closed under a fifth of that difference. A second search, twice as hard and from another seed, ended over 0.05 eV a cell above or below the first in 3 of 78 plain overlayers, and in 33 of 76 rebuilt layers. Those 33 differed by a median 3% of the mean reaction energy (0.04 eV), and four by over 10%. On the same structures and one k-point, VASP differed from our DFT code by a mean 0.7% in both 173 reaction energies (0.01 eV) and 100 removal energies (0.03 eV).", "lowest_structure_in_r²SCAN+rVV10": "The added atoms lie on the surface, and break none of its back bonds.", "reaction_energies_eV (negative is downhill)": [{"reaction": "1/2 Br₂(g) → Br(surface)", "mean_from_the_starting_surface": {"r²SCAN+rVV10": -3.11, "RPBE": -2.46, "rev-vdW-DF2": -2.73}, "methods_on_its_sign": "they agree", "mean_from_1_to_2_in_the_cell": {"r²SCAN+rVV10": -2.99, "RPBE": -2.32, "rev-vdW-DF2": -2.63}}, {"reaction": "Br(g) → Br(surface)", "mean_from_the_starting_surface": {"r²SCAN+rVV10": -4.28, "RPBE": -3.58, "rev-vdW-DF2": -3.97}, "methods_on_its_sign": "they agree"}, {"reaction": "HBr(g) → Br(surface) + 1/2 H₂(g)", "mean_from_the_starting_surface": {"r²SCAN+rVV10": -2.59, "RPBE": -1.98, "rev-vdW-DF2": -2.29}, "methods_on_its_sign": "they agree"}], "taking_off_an_atom": {"about": "The energy to take one atom of the surface into the gas, alone or with ligands from within 5 Å. PET-MAD-S ranked up to 12 unlike atoms that have enough within that reach, mostly with only their own and the nearest others, and DFT relaxed what the easiest of those left behind. That had no further search, so each value is an upper bound on its reaction's energy in this cell. A lone atom was taken from a modified site. Bonds and moves are net changes, since a like atom can drop into the hole. Only these products were tried.", "from_this_surface": [{"leaves_as": "ZrBr(g)", "its_unpaired_electrons_in_r²SCAN+rVV10": 3, "energy_eV": {"r²SCAN+rVV10": 8.54, "RPBE": 7.44, "rev-vdW-DF2": 8.87}, "methods_on_the_sign": "they agree", "bonds_cut": {"Zr–N": 5}, "its_ligands": "It had 1 of its 1 ligand already.", "atoms_tried": 2, "largest_move_of_the_rest_Å": 0.13}], "from_the_starting_surface": [{"leaves_as": "Zr(g)", "its_unpaired_electrons_in_r²SCAN+rVV10": 4, "energy_eV": {"r²SCAN+rVV10": 8.88, "RPBE": 8.31, "rev-vdW-DF2": 9.48}, "methods_on_the_sign": "they agree", "bonds_cut": {"Zr–N": 5}, "atoms_tried": 1, "largest_move_of_the_rest_Å": 0.18}]}, "the_modified_layer": {"about": "All in r²SCAN+rVV10, as means over each group. For the surface's own atoms, two numbers are the values before and after the modification. Bonds are judged by distance. A back bond joins two of the starting surface's atoms, other than H and terminal groups, and counts as broken once it's 25% longer or another atom has gone into it. ICOHP (more negative for a stronger covalent bond, and not a bond energy) and the bond order ICOBI come from our DFT code's own, still provisional projection, and compare only between bonds of the same elements. Bader's charges are left out where their basins are in doubt. Löwdin's depend on the projection, and show only trends.", "added_atoms": [{"atoms": "2 Br, bonded to 1 Zr", "height_over_those_Å": 2.62, "Bader_charge_e": -0.7, "Löwdin_charge_e": -0.41, "Br–Zr": {"length_Å": 2.618, "ICOHP_eV": -4.11, "ICOBI": 0.75}}], "lowest_and_highest_added_atom_over_the_starting_top_Å": [2.67, 2.67], "mean_distance_to_the_nearest_like_added_atom_Å": {"Br": 6.47}, "the_surface's_atoms": [{"atoms": "2 Zr, bonded to 1 Br of the added atoms", "rise_Å": 0.21, "Bader_charge_e": [1.99, 2.17], "change_of_Löwdin_charge_e": 0.07, "back_bonds_an_atom": {"before": 5.0, "kept": 5.0}, "kept_back_bonds": {"to": "N", "length_Å": [2.268, 2.311], "ICOHP_eV": [-3.69, -3.29], "ICOBI": [0.581, 0.5]}}], "broken_back_bonds_in_the_cell": 0}, "levels_eV": {"work_function_before_and_after": {"r²SCAN+rVV10": [2.29, 4.62], "RPBE": [2.13, 4.51], "rev-vdW-DF2": [2.72, 4.86]}, "its_change": {"r²SCAN+rVV10": 2.34, "RPBE": 2.39, "rev-vdW-DF2": 2.14}}, "other_structures": {"others_that_r²SCAN+rVV10_relaxed_to_within_0.01_to_0.2_eV_a_cell": 4, "some_with_other_sites_or_bonds (which needn't be the next lowest)": [{"r²SCAN+rVV10_energy_above_this_one_eV_a_cell": 0.14, "added_atoms": "2 Br bonded to 2 Zr. Broken bonds of the surface's own: 0."}]}, "structure": {"about": "Relaxed in r²SCAN+rVV10, in Cartesian Å, and without its 32 deepest atoms.", "cell": [[9.154, 0.0, 0.0], [0.0, 9.154, 0.0], [0.0, 0.0, 26.0]], "added": ["Br 9.15 4.58 11.59", "Br 4.58 0.00 11.59"], "others": ["Zr 9.15 4.58 8.98", "Zr 4.58 9.15 8.98", "N 4.58 6.85 8.85", "N 9.15 2.27 8.85", "N 2.30 4.58 8.85", "N 6.88 9.15 8.85", "N 2.27 0.00 8.85", "N 6.85 4.58 8.85", "N 9.15 6.88 8.85", "N 4.58 2.30 8.85", "Zr 2.29 2.29 8.79", "Zr 6.87 6.87 8.79", "Zr 6.87 2.29 8.79", "Zr 2.29 6.87 8.79", "Zr 0.00 0.00 8.77", "Zr 4.58 4.58 8.77", "N 9.15 4.58 6.65", "N 4.58 0.00 6.65", "N 0.00 0.00 6.64", "N 4.58 4.58 6.64", "N 2.29 2.29 6.63", "N 6.87 6.87 6.63", "N 2.29 6.87 6.63", "N 6.87 2.29 6.63", "Zr 0.00 6.85 6.56", "Zr 6.85 0.00 6.56", "Zr 9.15 2.31 6.56", "Zr 2.27 4.58 6.56", "Zr 4.58 6.88 6.56", "Zr 4.58 2.27 6.56", "Zr 6.88 4.58 6.56", "Zr 2.31 9.15 6.56"]}, "run_times": ["r²SCAN+rVV10 relaxation of the starting surface in our DFT code, with other functionals' single points (64 atoms): 1,320 s on 16 vCPUs (AMD EPYC).", "r²SCAN+rVV10 relaxations of a gas in our DFT code, with other functionals' single points, 6 runs (1 to 2 atoms): 29 to 4,363 s each on 8 vCPUs (AMD EPYC, AMD EPYC 9755, Intel Xeon).", "relaxations with the treatment undone, on the learned potential PET-MAD-S (1.6): 14 s on 32 vCPUs (Intel Xeon).", "r²SCAN+rVV10 relaxations of the surfaces that products leave behind, in our DFT code, with other functionals' single points, 2 runs (63 to 64 atoms): 654 to 943 s each on 32 vCPUs (AMD EPYC 9755, Intel Xeon).", "basin hopping on the learned potentials PET-MAD-XS and PET-MAD-S (1.6), 2 runs (66 atoms): 536 to 708 s each on 16 vCPUs (AMD EPYC, Intel Xeon).", "r²SCAN+rVV10 relaxations of a coverage's candidates in our DFT code, with other functionals' single points (66 atoms): 2,254 s on 32 vCPUs (Intel Xeon 6975P-C).", "relaxations with a learned potential, and not DFT (66 atoms): 1 s on one shared H100.", "a look for atoms to remove, on the learned potential PET-MAD-S (1.6): 19 s on 32 vCPUs (AMD EPYC 9755)."]}